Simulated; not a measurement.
{"formula": "Cs2ThW3O12", "space_group": "R-3m", "property": "band gap", "method": {"name": "HSE06, without phonons or spin–orbit coupling, but for the values that name the coupling", "program": "dft", "known_error": "In our tests on 25 oxides of early transition metals to which it gave 2 to 4 eV, HSE06 missed the measured gap, mostly an edge of absorption, by 0.4 eV on average, and was usually too wide."}, "notes": ["The change that spin–orbit coupling makes to the gap is from HSE06 made self-consistent with it.", "Coordinates of k are in the reciprocal axes of the conventional cell."], "structure": {"cell": {"a": 7.394, "c": 19.232}, "sites": [["Cs", "6c", 0, 0, 0.3824], ["Th", "3a", 0, 0, 0], ["W", "9d", 0.5, 0, 0.5], ["O", "18h", 0.1218, 0.8782, 0.1763], ["O", "18h", 0.1463, 0.8537, 0.9304]], "relaxed_in": "r²SCAN", "starting_structure": "a calculated one from the Alexandria database"}, "values": {"band_gap_eV": 3.5, "gap_type": "direct", "valence_top_at": "zone-boundary point k = (0, 0, 1.5)", "conduction_bottom_at": "zone-boundary point k = (0, 0, 1.5)", "least_direct_gap_eV": 3.5, "band_gap_with_spin_orbit_eV": 3.17, "least_direct_gap_with_spin_orbit_eV": 3.17}, "ground_state": {"method": "r²SCAN", "program": "dft", "energy_above_hull_meV_per_atom": 60, "band_gap_eV": 2.53, "band_gap_with_spin_orbit_eV": 2.22, "magnetic_order": "none"}, "notes_on_the_results": {"notes": ["The conduction bands are as low at Γ, to within 0.01 eV."]}, "run_times": {"this_property": ["HSE06 single point with band energies, 2 runs (18 atoms): 15 s (16 k-points, bands at 1 k-point) and 31 s (3×3×3 k-mesh, bands at 3 k-points) on 16 vCPUs (Intel Xeon).", "HSE06+SOC single point with band energies (18 atoms, 16 k-points, bands at 1 k-point): 2.0 min on 16 vCPUs (Intel Xeon).", "Together these used 44 vCPU-minutes."]}}